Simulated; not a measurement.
{"formula": "ZrO2", "space_group": "P2_1/c", "property": "point defect", "of": {"defect": "N on O's site", "site": ["O", "4e", 0.4313, 0.1674, 0.6551]}, "method": {"name": "HSE06 supercell at one k-point, with the atoms relaxed from where r²SCAN left them after a search in PBEsol, and corrected for its size, with r²SCAN's changes of energy in a larger supercell of 144 atoms", "program": "VASP 6.6.1, with our DFT code for the band gap and the permittivities, and pydefect 0.10.1 for the correction", "known_error": "Only two deep acceptors' levels were checked, which were 0.06 and 0.13 eV deeper than measured; those tests had no larger supercell and no relaxation in the hybrid."}, "notes": ["The remaining notes are on the crystal's structure and ground state.", "The gap in r²SCAN is typically 20 to 30% too narrow, by our tests."], "caution": "Some of these results are doubtful; see the notes after them.", "values": {"host_band_gap_eV": 5.26, "stable_charges": [3, 1, 0, -1], "further_charges_may_be_stable": true, "transition_levels": [{"charges": "+3/+1", "above_valence_band_eV": 1.69, "below_conduction_band_eV": 3.57}, {"charges": "+1/0", "above_valence_band_eV": 1.98, "below_conduction_band_eV": 3.28}, {"charges": "0/-1", "above_valence_band_eV": 2.06, "below_conduction_band_eV": 3.2}], "capture_of_a_carrier": {"charge_before": 0, "captures": "electron", "zero_phonon_line_eV": 3.2, "relaxation_energy_eV": 1.28, "mean_phonon_energy_meV": 54, "huang_rhys_factor": 23.4, "classical_barrier_to_nonradiative_capture_eV": 0.72, "emission_peak_if_radiative_eV": 1.92, "emission_width_at_300_K_eV": 0.7}}, "structure": {"cell": {"a": 5.154, "b": 5.225, "c": 5.332, "beta": 99.41}, "sites": [["Zr", "4e", 0.2239, 0.0422, 0.2903], ["O", "4e", 0.0503, 0.7427, 0.5222], ["O", "4e", 0.4313, 0.1674, 0.6551]], "relaxed_in": "r²SCAN", "starting_structure": "a measured one from the Crystallography Open Database"}, "ground_state": {"method": "r²SCAN", "program": "our DFT code", "energy_above_hull_meV_per_atom": 0, "magnetic_order": "none"}, "notes_on_the_results": {"notes": ["Charges from +3 to −1 were calculated, in a supercell of 72 atoms whose images lie 9.6 Å apart. There, at one mean-value k-point, away from Γ, VASP relaxed 71 defect structures with PBEsol, and then, with r²SCAN, the best at each charge that the defect held. A relaxation stops, often at its first step in the second functional, once it is predicted to gain under 4 meV more in the first or 8 meV in the second, and that gain is counted. One that runs out of steps may have up to 50 meV left. The size correction (after Kumagai and Oba) uses a static permittivity of 17 to 23 by axis. Each of two sites of O had its own search through the charges. The numbers here are for the site O2, on which the defect costs least in r²SCAN, to within 0.05 eV, at a charge of +1.", "VASP then relaxed the perfect cell and five of the defect's structures in HSE06, on the same lattice. The perfect cell's atoms moved by up to 0.01 Å, which gained 0.03 eV, and the defect's structures were given the same moves beforehand. The valence-band top is the perfect cell's highest level, moved by r²SCAN's step from its k-point to the true top. The gap of 5.26 eV is HSE06's by our DFT code on r²SCAN's structure, plus the 0.05 eV by which relaxing widened it at the cell's k-point.", "With r²SCAN, VASP also relaxed the states that are stable or nearly so in a larger supercell, of 144 atoms whose images lie 12.5 Å apart, and corrected them likewise. That changed their energies by +0.04 eV at +3, +0.06 eV at +2, +0.06 eV at +1, +0.01 eV at 0 and 0.00 eV at −1. HSE06 wasn't run in that cell, and its energies at those charges are given the same changes.", "As the Fermi level rises through the gap, the defect's charge goes from +3 to +1, then 0, then −1. (+3/+1) lies 1.69 eV above the valence-band top and 3.57 eV below the conduction-band bottom. It takes more than one electron at once, but there the charge +2 lies 0.00 eV higher, so near that a negative U isn't shown. (+1/0) lies 1.98 eV above the valence-band top and 3.28 eV below the conduction-band bottom. (0/−1) lies 2.06 eV above the valence-band top and 3.20 eV below the conduction-band bottom.", "Counting from the valence-band top, the study from r²SCAN's energies, in HSE06's gap of 5.21 eV on r²SCAN's structure, has (+3/+2) at 1.52 eV; (+2/+1) at 1.67 eV; (+1/0) at 1.71 eV; (0/−1) at 2.04 eV.", "At a charge of −1, it has 3 Zr at 2.00 to 2.09 Å, where O had 3 Zr at 2.06 to 2.15 Å. At a charge of 0, with one unpaired electron and 77% of the atoms' spin on one N, it has 3 Zr at 2.13 to 2.21 Å and 1 O at 2.60 Å, where O had 3 Zr at 2.06 to 2.15 Å and 1 O at 2.54 Å. At a charge of +1, it has 1 O at 1.48 Å and 3 Zr at 2.16 to 2.20 Å, where O had 3 Zr at 2.06 to 2.15 Å, and lies 0.6 Å off the site, and one O atom has moved 0.9 Å towards the defect's site. At a charge of +3, it has 2 O at 1.44 to 1.48 Å and 1 Zr at 2.22 Å, where O had 3 Zr at 2.06 to 2.15 Å, and lies 0.9 Å off the site, and one O atom has moved 1.1 Å towards the defect's site.", "The defect's own relaxation in HSE06 gained 0.01 eV at +3, 0.02 eV at +2, 0.01 eV at +1, 0.01 eV at 0 and 0.00 eV at −1.", "At a charge of 0 the defect can capture an electron from the conduction-band bottom, which frees 3.20 eV. The atoms then move, by 2.2 amu^½ Å in mass-weighted distance, and give 1.28 eV to phonons, so the emission peaks at 1.92 eV. Of that relaxation, 0.35 eV is the correction for the cell's size, mostly for the ions' polarisation beyond it. The motion and its forces are only those within the cell. By the forces that set off that motion, the phonons' mean energy is 54 meV, and so the Huang–Rhys factor is 23. That makes the band 0.62 eV wide at half its height in the cold, and 0.70 eV at 300 K. The two states' parabolas cross 0.72 eV up, which is the classical barrier to capture without light. Any error in HSE06's gap passes into these energies. Stiff modes rule the phonons' mean energy, so the Huang–Rhys factor is a lower bound. In our one test, HSE06 put the emission of C in GaN 0.6 eV too low.", "The levels on the other site are only for information, and are from r²SCAN's energies in the first supercell, counted from HSE06's valence-band top. On O1 it costs 0.46 eV less in mid-gap, and has (+3/+1) at 1.44 eV; (+1/−1) at 1.51 eV.", "No charge more positive than +3 was calculated, though it may reach one, so a level may be missing. Only the nearest neighbours are listed, so longer bonds may be left out. An element's sites are numbered in the order in which the structure lists them.", "The charge 0 is stable by only 0.04 eV, which is within this method's error, so it may not be stable at all. HSE06 often makes so wide a gap too narrow, by a few tenths of an eV or, in the widest, by over 2 eV, so levels may lie further from one edge or both than is given, and one just inside the true gap may be missed."]}, "run_times": {"this_property": ["Our DFT code, r²SCAN single point (12 atoms, 72 k-points): 8 s on 4 vCPUs (AMD EPYC).", "Our DFT code, HSE06 single point with band energies (12 atoms, 40 k-points, bands at 5 k-points): 29 s on 16 vCPUs (AMD EPYC).", "Our DFT code, r²SCAN single point with band energies (12 atoms, 126 k-points, bands at 4 k-points): 7 s on 4 vCPUs (AMD EPYC).", "Our DFT code, r²SCAN DFPT Γ-point phonons, permittivity and Born charges with their ground state (12 atoms, 72 k-points, further k-points of its own for the field's response): 28 s on 16 vCPUs (Intel Xeon).", "pydefect, finite-size charge corrections, 82 runs: 1 to 3 s each on 4 vCPUs (AMD EPYC), summing to 2.9 min.", "Its runs, timed or not, include those on the perfect crystal, and the semilocal search for the defect's structures."]}}